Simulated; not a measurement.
{"what": "One Ar atom of 25 eV hits bare Mo(110), along the normal, as an ion from a plasma would", "aimed_at": "a point 0.1 Å from the highest Mo atom", "series": "Other records change one of the energy, the projectile, the angle, the aim and the surface.", "method": "Born–Oppenheimer dynamics on r²SCAN forces from plane-wave PAW DFT in VASP, at a cutoff of 400 eV, with the PAW files Mo_sv_GW and Ar_GW, the Γ point, Gaussian smearing of 0.2 eV and no dipole correction. Our script moved the atoms by velocity Verlet, with a varying time step. The slab was relaxed in r²SCAN, to forces of 0.03 eV/Å, and starts at rest, with no thermal or zero-point motion. The Ar arrives as a neutral atom with 25 eV far from the surface, and stands for an ion that has been neutralised on its way in. The atoms at the slab's back are on weak springs, with friction and a mass of at least 16 daltons, so that they take up the shock as a deep solid would. Atoms over 5.4 Å to the side of the first contact have a weaker friction, which takes up what would have spread sideways, unless the projectile has touched them or they're off their sites. Spin-polarised states are tried as atoms come loose, but only for H and for those with two or more unpaired electrons when free, and not always for fast ones, which can be taken out from 1 Å beyond a bond's length. If a trial's state is lower, and the atom or group that gains the moment is loose, that gets the difference back as motion, having been pulled back by too high a state. Otherwise the difference is lost. Whatever comes clear of the slab is taken out of the cell, and its energy is corrected for the rest of its way by calculating it and the slab apart. The run ends 60 fs after the last atom had 1 eV or was on its way out, or at a limit of time or steps. It goes on for up to 510 fs after the hardest collision while a halogen, or a projectile heavier than He, is driven in and most of the energy is potential, since it may then rebound. If a bond has changed, an atom other than H is over 2 Å from its place, or the slab has gained or lost an atom, it's then relaxed with its back held, which is a sudden quench.", "surface": "The slab was cut from the bulk crystal, with 5 atomic layers. The lowest 2 are held at the bulk's places. For this impact it was repeated sideways, to 2.17 times the area. The cell is Mo₁₃₀, over 182 Å², and 8.8 Å thick. Here only 26 atoms count as its back, and the rest are free.", "known_errors": "This is one trajectory, and no yield or mean. The first collision changes smoothly with the aim and the energy, but what leaves and what damage stays can change wholly with a shift of a few tenths of an Å, as a real surface's vibrations would bring. The surface is undamaged, where one under a plasma is soon disordered. The electrons stay in their ground state, so an ion's neutralisation energy and any heating of the electrons are left out. The usual cells' sizes and frictions were tested with the learned potential NEP89 and a ZBL repulsion, on 780 impacts of Ar at 25 to 75 eV on 13 surfaces, against cells of about 800 to 1,500 atoms, which for the amorphous ones were wider but no deeper. The projectile's fate was the same in 97%, and the energy that it kept differed by a mean 0.4% of the impact's. Where either cell lost an atom off its top, both lost as many in about 70%. The counts of broken bonds differed by 28% of their mean. In r²SCAN this method passed our check against measured scattering and trapping of noble gases on Pt and W, which doesn't test damage or sputtering. For Xe of 4 to 14 eV on Pt(111), the 89 of 96 trajectories that left at the measured angles lost a mean 47% of their energy, against 53% measured at 800 K (Rettner, Barker and Bethune, Phys. Rev. Lett. 67, 2183 (1991), read off a later replot). Their mean error was 11% of the loss, and 34% of its larger changes, of which 94% had the right sign. That met the mark that we had set beforehand. Of He atoms of 8, 15 and 25 eV on W(100), in a narrower cell of 64 atoms with the c(2×2) reconstruction, 0 of 32, 4 of 32, 9 of 32 weren't reflected, which a thin slab and a short run overstate, against 1%, 6%, 20% measured (van Gorkum and Kornelsen, Radiat. Eff. 52, 25 (1980)). That met the mark that we had set beforehand.", "depths": "Depths count down from the host's top, which is the highest atom of its own elements in the slab at rest, outside any loose molecule, and are negative above that. Bonds are judged by distance.", "first_atoms_near_the_line_of_flight_in_r²SCAN": [{"atom": "Mo", "depth_Å": 0.0, "off_the_line_by_Å": 0.1, "bonded_to": "10 Mo", "its_shortest_bond_Å": 2.64, "Bader_charge_e": -0.06}, {"atom": "Mo", "depth_Å": 2.12, "off_the_line_by_Å": 1.47, "bonded_to": "14 Mo", "its_shortest_bond_Å": 2.64, "Bader_charge_e": 0.06}, {"atom": "Mo", "depth_Å": 2.12, "off_the_line_by_Å": 1.67, "bonded_to": "14 Mo", "its_shortest_bond_Å": 2.64, "Bader_charge_e": 0.06}, {"atom": "Mo", "depth_Å": 4.37, "off_the_line_by_Å": 0.1, "bonded_to": "14 Mo", "its_shortest_bond_Å": 2.72, "Bader_charge_e": 0.02}], "outcome_in_r²SCAN": "The Ar is reflected, and keeps 6.56 eV (26.2% of its energy). Nothing else leaves within 367 fs. No bond is left broken or new.", "the_trajectory_in_r²SCAN": {"fs": 367, "steps": 98, "the_projectile's_greatest_depth_Å": -1.4, "its_closest_approaches_Å": {"Mo": 1.52}, "what_came_clear": [{"what": "Ar", "through": "the top", "clear_after_fs": 79, "kinetic_energy_far_away_eV": 6.56, "degrees_from_the_normal": 11, "turned_by_degrees": 169, "cost_of_the_rest_of_its_way_when_taken_out_eV": 0.03}], "greatest_kinetic_energy_of_one_of_the_slab's_atoms_eV": {"Mo": {"in_the_trajectory": 15.97, "from_a_head-on_collision_of_two_free_atoms": 20.75}}, "where_the_energy_is_at_the_end_eV": {"the_motion_of_all_that_left": 6.56, "the_motion_of_all_that_stayed": 4.45, "potential_energy": 8.7, "taken_up_by_friction": 5.66, "lost_by_the_total's_error": -0.37}, "some_steps": {"columns": ["fs", "the projectile's depth, Å", "its kinetic energy, eV", "its nearest atom, Å", "the slab's kinetic energy, eV", "the potential energy, eV"], "rows": [[1.2, -4.17, 25.03, "Mo 4.17", 0.0, -0.03], [7.1, -3.52, 25.03, "Mo 3.52", 0.0, -0.03], [13.0, -2.87, 24.91, "Mo 2.87", 0.0, 0.09], [19.0, -2.22, 23.77, "Mo 2.22", 0.0, 1.2], [25.5, -1.59, 11.45, "Mo 1.62", 0.81, 12.72], [28.5, -1.42, 2.02, "Mo 1.52", 4.41, 18.77], [41.7, -1.82, 5.7, "Mo 2.60", 14.6, 4.91], [53.7, -2.47, 6.43, "Mo 3.57", 9.7, 9.13], [65.3, -3.1, 6.58, "Mo 4.03", 10.6, 8.05], [76.8, -3.74, 6.6, "Mo 4.53", 8.35, 10.3], [120.3, null, null, null, 4.01, 14.58], [330.8, null, null, null, 4.73, 8.83]]}}, "the_hardest_collision": {"about": "The step with the greatest force on the projectile, before anything had left. Its potential energy counts from the slab at rest and the projectile far away, and is a single point in each method on r²SCAN's structures. ", "fs": 28.5, "depth_Å": -1.42, "nearest_atom": "Mo", "distance_Å": 1.52, "r²SCAN_force_eV_per_Å": 67.5, "the_projectile's_kinetic_energy_eV": 2.02, "potential_energy_eV": {"r²SCAN": 18.76, "r²SCAN+rVV10": 18.57, "PBEsol": 17.81, "RPBE": 19.25}, "the_methods'_spread": "1.44 eV, which is 6% of the impact's energy"}, "starting_structure": {"about": "36 atoms at and beneath the first contact, relaxed in r²SCAN. All places are in Cartesian Å, with x and y from the aim, and z from the host's top. The line of flight crosses x = y = 0 at z = 0.00.", "cell": [[8.532, -10.725, 0.0], [13.745, 4.022, 0.0], [0.0, 0.0, 22.8]], "atoms": ["Mo -0.09 -0.03 0.00", "Mo 2.28 -1.37 0.00", "Mo 0.38 2.65 0.00", "Mo -0.57 -2.71 0.00", "Mo -2.46 1.31 0.00", "Mo 2.75 1.31 0.00", "Mo -2.94 -1.37 0.00", "Mo 1.80 -4.06 0.00", "Mo -1.99 3.99 0.00", "Mo 5.12 -0.03 0.00", "Mo 3.22 3.99 0.00", "Mo -3.41 -4.06 0.00", "Mo -5.31 -0.03 0.00", "Mo 4.65 -2.72 0.00", "Mo 0.85 5.33 0.00", "Mo 1.33 0.64 -2.12", "Mo -1.52 -0.70 -2.12", "Mo 0.85 -2.04 -2.12", "Mo -1.04 1.98 -2.12", "Mo 3.70 -0.70 -2.12", "Mo 1.80 3.32 -2.12", "Mo -1.99 -3.39 -2.12", "Mo -3.89 0.64 -2.12", "Mo 4.17 1.98 -2.12", "Mo 3.22 -3.39 -2.12", "Mo -0.57 4.66 -2.12", "Mo 0.38 -4.73 -2.12", "Mo -3.41 3.32 -2.12", "Mo -4.36 -2.04 -2.12", "Mo -0.09 -0.03 -4.37", "Mo 2.28 -1.37 -4.37", "Mo 0.38 2.65 -4.37", "Mo -0.57 -2.71 -4.37", "Mo -2.46 1.31 -4.37", "Mo 2.75 1.31 -4.37", "Mo -2.94 -1.37 -4.37"]}, "run_times": ["r²SCAN relaxation in VASP, 2 runs (130 atoms): 4,029 to 4,378 s each on 32 vCPUs (AMD EPYC).", "single points of a free atom or molecule in VASP, in several spin states (r²SCAN) (1 atoms): 32 s on 16 vCPUs (AMD EPYC).", "a leg of a r²SCAN trajectory in VASP, 3 runs (131 atoms): 6,241 to 12,267 s each on 32 vCPUs (AMD EPYC, Intel Xeon).", "single points in VASP (r²SCAN, r²SCAN+rVV10, PBEsol, RPBE), 2 runs (130 to 131 atoms): 2,319 to 2,795 s each on 32 vCPUs (AMD EPYC).", "single points of a free atom or molecule in VASP, in several spin states (r²SCAN, r²SCAN+rVV10, PBEsol, RPBE) (1 atoms): 54 s on 16 vCPUs (AMD EPYC).", "r²SCAN relaxation in VASP, after an impact (130 atoms): 19,815 s on 32 vCPUs (Intel Xeon).", "r²SCAN single point in VASP, with Bader's charges by critic2 (130 atoms): 1,314 s on 32 vCPUs (AMD EPYC)."]}